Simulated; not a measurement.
{"formula": "SrLaIrO6", "space_group": "P-31c", "property": "band gap", "method": {"name": "HSE06, without phonons or spin–orbit coupling", "program": "The DFT code for HSE06 without symmetry, with its own PAW data, and the DFT code for the rest", "known_error": "In our one test on a magnet of a 4d or 5d metal HSE06's gap was about 2 eV wider than the measured one, and in 44 magnetic insulators of 3d metals it missed by 0.7 eV on average."}, "notes": ["The least direct gap is taken within one spin.", "HSE06's band edges were sought on its k-mesh, at points where the ground state's bands lie at or near their edges, and where its own levels pointed to a narrower gap. So a place that symmetry doesn't fix is usually taken from those bands, and is only rough.", "HSE06 with spin–orbit coupling isn't set up here for magnets.", "Spin–orbit coupling, which is left out, may change this gap.", "An atomic sphere holds only a third to three quarters of a 4d or 5d ion's spin.", "Coordinates of k are in the reciprocal axes of the conventional cell.", "The remaining notes are on the crystal's structure and ground state.", "Without a U, r²SCAN can turn an insulating oxide or halide with moments into a metal.", "The magnetic orders were compared without spin–orbit coupling, which is strong on Ir, and can change which is lowest.", "r²SCAN can give a metal moments that are too large, or that the real one lacks, and can choose the wrong order."], "caution": "Some of these results are doubtful; see the notes after them.", "values": {"band_gap_eV": 0.85, "gap_type": "indirect, but nearly direct", "valence_top_at": "Γ", "conduction_bottom_at": "near k = (0.12, 0.05, 0.16)", "least_direct_gap_eV": 0.88, "least_direct_gap_at": "near k = (0.05, 0.05, 0.05)", "band_gap_with_spin_orbit_eV": null, "sizes_of_the_largest_moments_within_atomic_spheres_μB": {"Ir": 0.8, "O": 0.22}}, "structure": {"cell": {"a": 5.804, "c": 9.587}, "sites": [["Sr", "2b", 0, 0, 0], ["La", "2c", "1/3", "2/3", 0.25], ["Ir", "2d", "2/3", "1/3", 0.25], ["O", "12i", 0.0625, 0.3958, 0.6387]], "relaxed_in": "r²SCAN", "starting_structure": "a calculated one from the Alexandria database"}, "ground_state": {"method": "r²SCAN", "program": "The DFT code, and the DFT code for spin–orbit coupling, in r²SCAN's locally collinear form", "energy_above_hull_meV_per_atom": 125, "band_gap_eV": 0.0, "band_gap_with_spin_orbit_eV": 0.0, "magnetic_order": "ferromagnetic"}, "notes_on_the_results": {"notes": ["At their nearest, the two edges' k-points lie 0.21 Å⁻¹ apart.", "Both edges belong to the majority spin.", "HSE06 was run without symmetry, from five starts, in each of which it was first converged with the atoms moved at random by about 0.03 Å in each coordinate.", "Four of them reached the state that is given.", "That state lies 2.1 meV per atom below the one that HSE06 reaches from the usual start, with symmetry, on the same structure.", "Another start ended 0.87 meV per atom above the given state, with a gap on the k-mesh that is 0.30 eV narrower.", "Further starts, or a larger cell, might reach a lower state.", "The structure wasn't relaxed in HSE06's state, and any distortion would change the gap.", "If that state has less symmetry than the structure, an edge may lie at only some of the k-points that the structure makes equivalent.", "HSE06 can hold up moments and open a false gap in a compound of a 4d or 5d metal that is really a metal, as many ruthenates and molybdates are.", "The structure was relaxed as a metal's, since r²SCAN leaves it no gap.", "The remaining notes are on the crystal's structure and ground state.", "With spin–orbit coupling, Ir's spin density can point many ways within each atom, and r²SCAN has no unique form for that. The run with it takes the locally collinear form, which follows the spin's direction at each point. The gap and Ir's spin can depend strongly on that choice, and on the code. The projected form, which is the DFT code's default and takes only the spin along one axis, tends to give narrower gaps, and the multicollinear form wider ones. None is known to be the most accurate."]}, "run_times": {"this_property": ["HSE06 single point with band energies, 2 runs (18 atoms, 75 k-points, spin-polarised): 2.5 min (bands at 6 k-points) and 2.9 min (bands at 15 k-points) on 16 vCPUs (AMD EPYC).", "HSE06 single point with band energies (18 atoms, 75 k-points, bands at 15 k-points, spin-polarised): 2.8 min on 32 vCPUs (AMD EPYC).", "PBEsol+U single point, 6 runs (18 atoms, 12 k-points, spin-polarised): 10 to 13 s each on 4 vCPUs (AMD EPYC), summing to 69 s.", "PBEsol+U search for the lowest filling of the orbitals (18 atoms, 12 k-points, spin-polarised, light settings): 2.7 min on 4 vCPUs (AMD EPYC).", "HSE06 single point with band energies (18 atoms, 75 k-points, spin-polarised, from the usual start, bands at 21 k-points): 7.8 min on 16 vCPUs (Intel Xeon).", "HSE06 search for a lower state (18 atoms, 75 k-points, spin-polarised, without symmetry, with all 5 starts and their SCFs on moved atoms, bands at 57 k-points): 1.7 h on 16 vCPUs (Intel Xeon).", "Together these used 33 vCPU-hours."]}}